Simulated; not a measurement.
{"material": "amorphous Si₃₅N₃₃H₂₁C₁₁ at 2.658 g/cm³", "nominal_atomic_percent": {"C": 11.0, "H": 21.0, "N": 33.0, "Si": 35.0}, "how_its_cells_were_made": "Learned potentials (NEPs) cooled 6 melts of about 118 atoms (starting temperature 4000 K) at 8.7 to 35 K/ps, at the stated density. Of several coolings of each, the amorphous one of lowest energy was annealed by the learned potential PET-MAD. The amorphous ones were 1 from NEP89 and 5 from the NEP fitted to PBEsol. VASP, in r²SCAN+rVV10 without spin, then relaxed each glass's atoms at 0 K. Springs hindered gas molecules from forming while it was hot. The density is an input. So fast a quench leaves far more dangling bonds than a real film has, and the composition may really crystallise or unmix.", "cell": "Number 3 of 6. One cell's values scatter about the glass's.", "atoms_in_the_cell": {"C": 13, "H": 25, "N": 39, "Si": 41}, "structure": {"method": "A learned potential's quench, last relaxed in r²SCAN+rVV10 by our DFT code.", "cubic_cell_side_angstrom": 10.549, "positions_angstrom": {"C": [[0.95, 2.41, 5.79], [8.43, 8.01, 2.76], [2.08, 5.18, 4.82], [10.15, 5.24, 6.14], [0.88, 7.07, 10.0], [10.03, 4.63, 2.75], [0.48, 7.74, 4.42], [2.15, 4.49, 9.52], [6.23, 7.8, 8.71], [3.82, 6.71, 0.17], [1.4, 1.35, 8.94], [4.04, 10.1, 9.82], [5.5, 1.43, 1.79]], "H": [[9.15, 1.66, 7.47], [4.92, 4.83, 4.87], [6.4, 0.33, 10.09], [0.93, 6.94, 8.92], [5.69, 3.89, 6.82], [7.74, 3.27, 3.24], [1.01, 8.12, 10.24], [2.63, 7.44, 7.92], [1.45, 7.06, 6.82], [8.71, 7.02, 2.37], [9.8, 4.39, 8.34], [4.59, 3.55, 3.24], [1.97, 5.04, 8.59], [3.62, 2.93, 5.19], [6.38, 1.38, 1.15], [2.8, 3.92, 7.18], [10.04, 5.41, 1.98], [9.39, 8.45, 8.07], [8.17, 0.87, 1.51], [10.41, 6.8, 10.3], [0.14, 7.7, 1.76], [8.62, 5.63, 9.63], [3.26, 9.33, 9.88], [3.61, 7.73, 0.54], [3.04, 5.63, 4.52]], "N": [[2.42, 8.68, 2.39], [3.19, 0.91, 7.08], [8.37, 7.46, 5.93], [8.31, 3.44, 5.95], [3.63, 7.44, 7.77], [9.87, 1.84, 3.22], [1.37, 0.1, 3.78], [3.19, 8.78, 5.04], [2.52, 0.79, 1.31], [1.85, 5.84, 2.05], [7.42, 5.52, 4.5], [8.17, 0.06, 2.12], [0.14, 10.1, 1.06], [5.57, 7.18, 5.84], [1.79, 2.93, 3.03], [5.83, 4.59, 1.15], [5.36, 6.71, 3.07], [4.45, 0.57, 4.44], [8.77, 1.09, 6.73], [3.5, 3.39, 0.85], [6.62, 0.24, 9.09], [9.91, 3.52, 8.86], [7.13, 3.07, 8.81], [0.77, 10.08, 6.41], [9.14, 1.05, 9.8], [7.4, 5.68, 7.42], [5.78, 9.36, 3.37], [4.46, 2.27, 9.08], [0.56, 2.51, 0.64], [5.95, 1.6, 6.7], [6.27, 7.54, 0.99], [7.24, 1.28, 4.33], [8.37, 8.93, 10.43], [9.04, 9.38, 7.87], [5.0, 5.0, 8.96], [9.11, 9.89, 4.77], [5.08, 9.62, 6.93], [8.02, 5.95, 10.38], [8.45, 3.26, 0.75]], "Si": [[8.37, 10.17, 9.22], [4.16, 0.13, 1.24], [1.27, 7.43, 2.69], [4.94, 3.24, 1.84], [6.35, 4.48, 7.99], [6.52, 8.03, 2.64], [9.55, 10.16, 6.42], [6.0, 1.86, 8.38], [9.13, 8.16, 4.51], [5.39, 9.46, 8.62], [8.58, 2.73, 9.66], [4.26, 8.21, 6.31], [1.48, 9.29, 4.97], [4.63, 6.71, 9.0], [5.9, 0.58, 3.48], [10.0, 3.52, 6.02], [7.56, 4.78, 1.05], [1.56, 10.13, 2.12], [0.91, 3.13, 9.48], [3.9, 3.81, 9.69], [2.13, 5.94, 0.28], [2.21, 2.44, 1.46], [0.89, 1.76, 4.0], [8.38, 5.48, 5.99], [8.68, 0.62, 3.67], [9.79, 3.01, 1.88], [3.27, 0.99, 8.84], [5.18, 6.25, 1.39], [4.63, 0.57, 6.14], [1.48, 1.0, 7.0], [5.75, 6.01, 4.57], [6.94, 7.29, 6.94], [9.04, 9.3, 1.44], [7.47, 1.93, 5.9], [8.17, 4.7, 3.23], [1.32, 4.64, 3.21], [0.24, 0.83, 10.41], [7.3, 7.54, 10.21], [0.9, 6.35, 5.64], [2.46, 3.62, 5.78], [3.98, 9.53, 3.51]]}}, "density": {"method": "It's an input.", "g_per_cm3": 2.66}, "pressure": {"method": "The static pressure at that density, in r²SCAN+rVV10 by our DFT code.", "known_error": "It was within 1.5 GPa of VASP's in 19 films. It depends on the quench, and isn't a prediction of a deposited film's stress.", "gpa": -2.0}, "thermal_conductivity": {"method": "Calculated by the harmonic theory of Allen and Feldman, in r²SCAN+rVV10 without spin, by our plane-wave PAW DFT code. That relaxed the cell's atoms again at its volume, to 0.003 eV/Å, and found its force constants by perturbation theory, at 500 eV and the k-point (¼, ¼, ¼). They were interpolated to 4×4×4 wavevectors, with the long-ranged forces of the Born charges. A mode's diffusivity sums its couplings to the others by the heat flux, and we gave that sum's delta function a Gaussian's standard deviation of 1.8 meV, which is four spacings of the lower half of the modes. The modes have Bose–Einstein statistics, and the structure is frozen at every temperature. Anharmonicity, the long free paths of sound waves, any electrons' heat and a film's interfaces are left out.", "known_error": "It failed its check, and can read far too low. For 17 films of silicon nitride, silicon and carbon at room temperature, it gave a median 0.7 of the measured value, and 0.4 to 1.0 for eight in ten. It told them apart no better than one constant does. Hydrogenated silicon came out at a third of the measured value, and a bulk diamond-like carbon at under a tenth. Three carbon films read 0.8 to 1.5 at room temperature, and 0.4 to 0.9 at 100 K.", "cautions": ["Some of these results are doubtful; see the notes after them."], "at_300_k_w_per_m_k": 1.14, "along_x_y_and_z_at_300_k_w_per_m_k": [1.16, 1.17, 1.09], "by_temperature_w_per_m_k": {"100 K": 0.436, "150 K": 0.688, "200 K": 0.882, "250 K": 1.03, "300 K": 1.14, "400 K": 1.29, "500 K": 1.38, "600 K": 1.44}, "notes_on_the_results": {"cautions": ["In this cell, halving or doubling the Gaussian changes the value at 100 K by 18%."]}}, "dielectric_response": {"method": "Perturbation theory in r²SCAN+rVV10 by our DFT code, on a shifted 2×2×2 mesh, with the ions' part from the harmonic modes at Γ. One soft mode can dominate that part in a cell.", "known_error": "These weren't checked against measurements, and defect levels in a quenched cell's gap can inflate them. In 16 cells the electronic constant was a median 7% above that of a method in VASP, and the static one 11%.", "electronic_dielectric_constant": 4.53, "static_dielectric_constant": 8.79, "mean_born_charges_e": {"C": -1.88, "H": -0.04, "N": -2.51, "Si": 3.01}}, "run_times": ["r²SCAN+rVV10 relaxation, perturbation theory with a field and Allen–Feldman sums in our DFT code (118 atoms): 684 s on 16 vCPUs (AMD EPYC)."]}